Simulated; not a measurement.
{"formula": "InAl3(BO3)4", "space_group": "R32", "property": "large polarons", "method": {"name": "r²SCAN, by Fröhlich's model and Feynman's solution of it, from the band masses, the Born charges and the vibrations at Γ", "program": "dft", "known_error": "In our tests on six simple semiconductors and halides, the electrons' coupling lay within 20% of the value that follows from measurements in five (listed by Devreese, arXiv:cond-mat/0004497) and was half of it in CuCl (whose measured phonon we took from memory), and holes, edges of d or f bands and compounds of Pb, Bi or Po weren't tested."}, "notes": ["Spin–orbit coupling is left out. Where an edge is made of the levels of In, other than s levels, it can change that carrier's mass severalfold, and the other values change with the mass.", "Masses are in electron masses, at the polar phonons' energy from each band edge, and α is the Fröhlich coupling. The model leaves out short-range forces, which can trap a carrier whatever its α.", "Here k is in the reciprocal vectors of the cell that is given.", "The remaining notes are on the crystal's structure and ground state.", "The gap in r²SCAN is typically 20 to 30% too narrow, by our tests."], "caution": "Some of these results are doubtful; see the notes after them.", "values": {"electron_frohlich_coupling": 2.18, "electron_polaron_binding_meV": 178, "electron_polaron_mass_m_e": 0.88, "hole_frohlich_coupling": 10.3, "hole_polaron_binding_meV": null, "hole_polaron_mass_m_e": null, "mean_longitudinal_polar_phonon_meV": 80}, "structure": {"cell": {"a": 9.249, "c": 7.129}, "sites": [["In", "3a", 0, 0, 0], ["Al", "9d", 0.556, 0, 0], ["B", "3b", 0, 0, 0.5], ["B", "9e", 0.446, 0, 0.5], ["O", "9e", 0.5932, 0, 0.5], ["O", "9e", 0.8513, 0, 0.5], ["O", "18f", 0.0324, 0.2145, 0.1828]], "relaxed_in": "r²SCAN", "starting_structure": "a calculated one from the Alexandria database"}, "ground_state": {"method": "r²SCAN", "program": "dft", "energy_above_hull_meV_per_atom": 10, "magnetic_order": "none"}, "notes_on_the_results": {"notes": ["ε∞ is 3.18 and ε₀ is 9.13, and 1/ε∞ − 1/ε₀, as a mean over directions, is 0.205. The longitudinal polar modes that screen most lie between 18 and 179 meV. One mean stands for them only roughly.", "Electrons, at Γ: the conductivity mass is 0.58, and α uses ⟨√m⟩² = 0.58. Summed over the polar modes, α is 2.18, and with a mean phonon of 79 meV the length √(ħ/2mω) is 9.1 Å. The polaron is bound by 178 meV, and its mass is 0.88.", "Holes, at a point near k = (0.36, 0.29, 0.5): the conductivity mass is 9.0, and α uses ⟨√m⟩² = 13. Summed over the polar modes, α is 10.31, and with a mean phonon of 78 meV the length √(ħ/2mω) is 2.0 Å. The polaron is bound by 1110 meV, and its mass is 3400. With the band's anisotropy, the coupling is taken to add to the polaron's mass as α = 12.77 would in a round band. By direction and band, the masses run from about 3.7 to 58 or more, so one mass stands for them only roughly. The polaron's binding and mass count as no value, since so strongly coupled a carrier may well trap itself and hop, which a large polaron's model doesn't describe."]}, "run_times": {"this_property": ["r²SCAN DFPT Γ-point phonons, permittivity and Born charges with their ground state (20 atoms, 4×4×4 k-mesh, further k-points of its own for the field's response): 40 s on 16 vCPUs (Intel Xeon).", "r²SCAN single point with band energies, 2 runs (20 atoms, 4×4×4 k-mesh): 13 s (bands at 1 k-point) and 36 s (bands at 56 k-points) on 4 vCPUs (Intel Xeon).", "r²SCAN single point with band energies (20 atoms, 4×4×4 k-mesh, bands at 197 k-points): 15 s on 16 vCPUs (Intel Xeon).", "Together these used 18 vCPU-minutes."]}}